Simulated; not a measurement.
{"formula": "KNpH2Cl8", "space_group": "P-1", "property": "refractive index and optical absorption", "method": {"name": "r²SCAN+rVV10 by independent particles, moved to HSE06's gap, without excitons, local fields, phonons or spin–orbit coupling", "program": "dft", "known_error": "We have no test on magnets, and in our tests on 54 other crystals with direct gaps over 1.2 eV, it missed the refractive index measured below the gap by 3% on average."}, "notes": ["Spin–orbit coupling, which is left out, splits a partly filled f shell, and may change the gap and this spectrum markedly.", "The onsets share the error of HSE06's gap. We have no test on such magnets, and in our tests on four magnetic dioxides of actinides HSE06 missed the measured gap by 0.3 eV on average.", "The remaining notes are on the crystal's structure and ground state.", "A partly filled 5f shell has several states in r²SCAN, and a calculation can end in one that is up to 0.1 eV per atom above the lowest, with another gap and another ranking of the magnetic orders.", "The ground state's moments on neptunium are the spins alone, without the orbital moments that spin–orbit coupling brings. The real moments on neptunium, and their order, may be quite different, or they may vanish.", "r²SCAN puts the filled 5f levels of neptunium too high and the empty ones too low, so the real gap may be much wider than r²SCAN's, as it was by 1.5 to 2 eV in our tests of three dioxides.", "With spin–orbit coupling a gap in r²SCAN+rVV10 is usually too narrow, so it needn't be nearer the real one than the gap without.", "r²SCAN+rVV10 can choose the wrong magnetic order, or give one to a crystal that really has none."], "caution": "Some of these results are doubtful; see the notes after them.", "structure": {"cell": {"a": 6.54, "b": 6.663, "c": 7.191, "alpha": 78.58, "beta": 89.44, "gamma": 85.68}, "sites": [["K", "1a", 0, 0, 0], ["Np", "1g", 0, 0.5, 0.5], ["H", "2i", 0.3688, 0.1798, 0.289], ["Cl", "2i", 0.2186, 0.1593, 0.5843], ["Cl", "2i", 0.2863, 0.6611, 0.3051], ["Cl", "2i", 0.1286, 0.6086, 0.7878], ["Cl", "2i", 0.4083, 0.1937, 0.11]], "relaxed_in": "r²SCAN+rVV10", "starting_structure": "a calculated one from the Alexandria database"}, "values": {"refractive_index_at_long_wavelengths": 1.78, "electronic_permittivity": 3.17, "refractive_index_at_589_nm": 1.84, "refractive_index_at_589_nm_by_polarisation": {"at 41° from b": 1.78, "at 35° from a": 1.85, "at 17° from c": 1.88}, "birefringence_at_long_wavelengths": 0.088, "birefringence_at_589_nm": 0.102, "abbe_number": null, "onset_of_direct_absorption_at_1_per_μm_eV": 3.5, "onset_above_band_gap_eV": 0.88, "onset_of_direct_absorption_at_10_per_μm_eV": 3.59, "direct_absorption_at_589_nm_per_μm": 0, "efficiency_of_an_ideal_solar_cell_0.5_μm_thick_by_direct_absorption_percent": 2.5}, "ground_state": {"method": "r²SCAN+rVV10", "program": "dft", "energy_above_hull_meV_per_atom": 11, "magnetic_order": "antiferromagnetic"}, "notes_on_the_results": {"notes": ["Every transition is moved up by 1.60 eV, which makes the least direct gap 2.71 eV, as in HSE06. The band gap in HSE06 is 2.62 eV, and without phonons nothing is absorbed between the two.", "The transition across r²SCAN+rVV10's least direct gap is forbidden or nearly so: its Kane energy 2|p|²/m is under 0.01 eV. No transition at that point up to 3.0 eV higher has a mean Kane energy of 1 eV.", "Direct absorption that is under 1 per μm, but can still matter in a thick piece, begins at the least direct gap of 2.71 eV.", "Some polarisation reaches 1 per μm at 2.78 eV, but from 2.86 to 3.48 eV none does, and only at 3.59 eV do they all. The first polarisation lies at 29° from a and the last at 35° from b, 83° apart. In between, the strongest absorption falls back to 0.01 per μm, at 3.28 eV.", "Up to 10 eV, the mean ε₂, smoothed by 0.1 eV, has 5 peaks, of which the lowest in energy and the most prominent are 1.7 at 3.7 eV, 3.1 at 6.1 eV, 2.3 at 6.9 eV and 2.4 at 9.0 eV.", "The mean index rises by 0.0525 from 656 to 486 nm, for an Abbe number of 16.0, which doesn't count, since the crystal absorbs at or near those wavelengths.", "Sunlight (AM1.5G) offers 4.8 mA/cm² above the band gap of 2.62 eV, of which a film 500 nm thick on a mirror, with no reflection at its front, absorbs 1.2 by direct transitions. With only the radiative loss of a perfect absorber with that gap, a film's efficiency would be 2.5%. That is as uncertain as the absorption near the edge.", "The shift exceeds the gap that it corrects, so the strength of the absorption near the edge is uncertain. Where that absorption is strong, the index is uncertain too, even at long wavelengths. In a magnet one shift for all transitions is crude, and those within an ion's own shell, which colour many such crystals, are missing. Local fields would lower the index and the absorption most for light polarised perpendicular to its layers. In our tests on four layered semiconductors, that index less the one within the layers was 0.2 to 0.6 too high, so a large birefringence may be half the real one, and a small one many times too small or of the wrong sign. With Np, spin–orbit coupling could lower the edge by anything from almost nothing to about 1.2 eV, and no value from this spectrum is corrected for that. If p, d or f levels of Np form a band edge, spin–orbit coupling mixes them, which can brighten a weak or forbidden transition, though not one that parity forbids, and can shrink the spread between polarisations. r²SCAN+rVV10 misplaces the f levels of Np, so the transitions from or to them are unreliable.", "A weaker band lies below the main absorption, and the onset at 1 per μm may be either's.", "The remaining notes are on the crystal's structure and ground state.", "The crystal's relaxation moved far from the starting structure."]}, "run_times": {"this_property": ["HSE06 single point with band energies, 2 runs (24 atoms, 12 k-points, bands at 8 k-points, spin-polarised): 11 to 13 min each on 32 vCPUs (Intel Xeon).", "PBEsol+U single point, 2 runs (24 atoms, 4 k-points, spin-polarised): 19 s to 2.2 min each on 4 vCPUs (Intel Xeon).", "PBEsol+U search for the lowest filling of the orbitals (24 atoms, 4 k-points, spin-polarised, light settings): 3.0 min on 4 vCPUs (Intel Xeon).", "r²SCAN+rVV10 single point with independent-particle optics, 2 runs (24 atoms, 72 k-points, spin-polarised): 83 s (1 k-point for the optics, 60 empty bands) and 30 min (135 empty bands, k·p interpolation between the k-points) on 16 vCPUs.", "Together these used 21 vCPU-hours."]}}